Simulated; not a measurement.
{"formula": "AgIn2Sn", "space_group": "P-3m1", "property": "Mössbauer parameters", "of": {"nucleus": "119Sn"}, "method": {"name": "r²SCAN", "program": "dft", "known_error": "In our tests its isomer shifts missed 27 measured ones by 0.12 mm/s on average, and its splittings were typically a quarter off, and too large for tin(II)."}, "notes": ["The parameters are for atoms at rest. Velocities are for the γ ray of 23.87 keV. The splitting has the sign of eQVzz, for the excited level's tabulated quadrupole moment Q of −132 mb (Stone, IAEA, INDC(NDS)-0833, 2021).", "The isomer shift is against CaSnO₃ or SnO₂, from the density at the nucleus by a straight line that is fitted to the measured shifts of 27 sites. How well it ranks similar crystals hasn't been tested.", "Spin–orbit coupling is left out, which can move the gradients at and beside In and Sn. In our tests it moved some heavy elements' by next to nothing, and Bi's in Bi₂Se₃ by over half.", "The remaining notes are on the crystal's structure and ground state.", "r²SCAN puts grey tin, the reference for Sn, about 0.1 eV per atom too far below white tin, the metal (against the real difference in Mehl et al., arXiv:2010.07168). So a metal's formation energy can be about 0.1 eV too high for each Sn atom, as our fit to measured intermetallics also finds, with a wide scatter. That changes its energy above the hull only where elemental Sn is a competing phase."], "values": {"sites": {"Sn": {"isomer_shift_mm_per_s": 2.28, "quadrupole_splitting_mm_per_s": -0.25, "Vzz_1e21_V_per_m2": 3.05, "asymmetry": 0, "Vzz_axis": "along c (towards a neighbouring Ag)"}}}, "structure": {"cell": {"a": 4.575, "c": 5.693}, "sites": [["Ag", "1a", 0, 0, 0], ["In", "2d", "1/3", "2/3", 0.2168], ["Sn", "1b", 0, 0, 0.5]], "relaxed_in": "r²SCAN", "starting_structure": "a calculated one from the Alexandria database"}, "ground_state": {"method": "r²SCAN", "program": "dft", "energy_above_hull_meV_per_atom": 97, "magnetic_order": "none"}, "notes_on_the_results": {"notes": ["At Sn, a coarser mesh of k-points changes the quadrupole splitting by 0.02 mm/s.", "By Löwdin's projections, Sn's valence shell holds 1.41 s and 2.68 p electrons, of which the p orbital along the axis of Vzz holds 0.90 electrons, and the two across it 0.89 each on average. These counts move charge from anions to cations, so they compare only between sites with like neighbours, and to about 0.03 electron. In our tests an imbalance of under 0.2 electron followed the gradient poorly. In a few test crystals an s electron was worth about +3.6 mm/s of shift, and a p electron −0.4."]}, "run_times": {"this_property": ["r²SCAN single point with electric field gradients (4 atoms, 11,760 k-points): 24 s on 16 vCPUs (Intel Xeon).", "r²SCAN single point with electric field gradients (4 atoms, 3,888 k-points): 44 s on 4 vCPUs (Intel Xeon).", "r²SCAN single point (4 atoms, 2,304 k-points): 61 s on 4 vCPUs (Intel Xeon).", "Together these used 13 vCPU-minutes."]}}